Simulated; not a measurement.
{"formula": "Sc4CoZn3", "space_group": "P4/mmm", "property": "magnetocrystalline anisotropy and orbital moments", "method": {"name": "r²SCAN with spin–orbit coupling, in the projected form, by second variation, summed by tetrahedra", "program": "dft", "known_error": "On 20 ferromagnetic metals in our tests, given their measured structures and orders, it had the measured easy direction for 16 and the anisotropy constant within a factor of two for 10, but another order can reverse its sign. r²SCAN has no unique form for spins that can tilt. On 60 random magnets with small cells, in the DFT code but with smearing, older PAW data and coarser k-meshes, the spin–orbit part in its multicollinear form, which we trust less, differed from the projected form's by a median of 21%, and had the other sign for 6. In the projected form, second variation came within 10% of self-consistent runs for 56 of the 58 of those that had both."}, "notes": ["The anisotropy is for 0 K, and includes the dipolar energy. We haven't tested the orbital moments against measurements.", "An element's sites are numbered as they come in the structure.", "The remaining notes are on the crystal's structure and ground state.", "r²SCAN puts the magnetic metals Cr, Fe and Co too low in energy beside many of their compounds, so one that has been made can seem unstable, most of all where that element is among its competing phases.", "r²SCAN can give a metal moments that are too large, or that the real one lacks, and can choose the wrong order."], "structure": {"cell": {"a": 3.274, "c": 13.272}, "sites": [["Sc", "2g", 0, 0, 0.1135], ["Sc", "2g", 0, 0, 0.3721], ["Co", "1c", 0.5, 0.5, 0], ["Zn", "1d", 0.5, 0.5, 0.5], ["Zn", "2h", 0.5, 0.5, 0.2432]], "relaxed_in": "r²SCAN", "starting_structure": "a calculated one from the Alexandria database"}, "values": {"anisotropy_constant_MJ_per_m3": -0.032, "anisotropy_energy_meV_per_magnetic_atom": -0.028, "easy_plane_at_right_angles_to": "c", "direction_is_clear_of_the_k_point_error": true, "orbital_moments_μB": {"spins along c": {"Sc1": -0.007, "Co": 0.048}, "spins along a": {"Sc1": -0.005, "Co": 0.051}}}, "ground_state": {"method": "r²SCAN", "program": "dft", "energy_above_hull_meV_per_atom": 3, "magnetic_order": "antiferromagnetic"}, "notes_on_the_results": {"notes": ["In the calculated order, spins are parallel out to 13.10 Å, and opposed in all of the Co–Co pairs at 13.27 Å and in none at 13.50 Å. The real crystal's pattern can be another.", "Spin–orbit coupling is added to the collinear state by second variation. In r²SCAN the spin moments within atomic spheres are Sc1 ±0.19, Sc2 ±0.03, Co ±1.44 μB.", "The spins lie in the plane at right angles to c. Along c they cost 0.0281 meV per magnetic atom more, so K = −0.0316 MJ/m³, to within about 0.0013 from the k-points and how they are summed.", "In meV per magnetic atom, the energy along a less that along c is made of −0.0189 from spin–orbit coupling in second variation with smearing, −0.0015 from removing the smearing and −0.0077 from the dipolar fields between the atoms (without a sample's shape). Half the change in each element's spin–orbit energy is Sc −0.0093, Co −0.0110, Zn +0.0015. That splits what two elements cause together equally between them, and would add up to the first part if second order were exact.", "Orbital moments are means over a site's atoms, projected on orthogonalised (Löwdin) atomic orbitals, in second variation, and positive where parallel to the atom's spin.", "The dipolar part is summed over the spin density of the run without spin–orbit coupling. It leaves out each atom's field on itself, taking an atom to be all the points that lie nearest to it. With touching spheres as the atoms, it would be −0.0070 meV per magnetic atom, in place of −0.0077.", "In its projected form, r²SCAN sees the spin density only along the direction that is being tested, so a tilt of the spins away from that direction has no exchange field.", "The finest k-mesh has 1,296 points. The directions' energies are summed on it by tetrahedra, which have no smearing but converge more slowly with the k-mesh. The density, the spin and orbital moments and the elements' shares have a Gaussian smearing of 0.1 eV. The PAW data and the cutoff, of 561 eV, are the defaults of the DFT code."]}, "run_times": {"this_property": ["r²SCAN single point (16 atoms, 162 k-points, spin-polarised): 31 s on 8 vCPUs (Intel Xeon).", "NumPy and SciPy, dipolar sum over the spin density: 9 s on 8 vCPUs (Intel Xeon).", "r²SCAN single point with force-theorem magnetic anisotropy, continued from the converged state, 2 runs (16 atoms, 162 k-points, spin-polarised): 2.4 min and 8.9 min (1,296-point k-mesh for the non-self-consistent bands) on 8 vCPUs (Intel Xeon).", "Together these used 95 vCPU-minutes."]}}